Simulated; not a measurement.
{"formula": "NiMnTeO6", "space_group": "P4_2nm", "property": "infrared spectrum", "method": {"name": "r²SCAN+U (U = 2.4 eV on Ni and 1.7 eV on Mn), from the harmonic vibrations at Γ and the Born charges, with those charges from Berry phases, and with the electronic permittivity in HSE06", "program": "dft", "known_error": "In our tests of r²SCAN on 200 measured infrared and Raman lines of 41 crystals, half of the frequencies were within 1.6% and nine in ten within 7%, soft ones worst, but no intensity was compared with a measurement; none of those tests was on a magnet."}, "notes": ["In our tests HSE06's electronic permittivity was 5% below the measured one in MnO, and 7 to 25% below PBEsol+U's in four oxides.", "By symmetry, the optical modes are 3B1 + 9B2, seen in Raman spectra alone; 8A1 + 14E, seen in both Raman and infrared spectra; and 3A2, seen in neither.", "Only a few kinds of bond are examined in naming a mode's motion, so it may also stretch others.", "The lines are at their harmonic, transverse frequencies. Stability away from Γ wasn't calculated. Intensities are areas, averaged over directions and for a mole of the formula as it's written. A relative one has the largest as 100, and is null where symmetry forbids the line. Brackets give the direction of the field that is absorbed. Only the main shares of the kinetic energy are given.", "The values leave out spin–orbit coupling.", "The remaining notes are on the crystal's structure and ground state.", "In our tests on oxides, the gap in r²SCAN with a U missed measured ones by 0.5 eV on average, and was about as often too wide as too narrow.", "r²SCAN+U can choose the wrong magnetic order, or give one to a crystal that really has none."], "structure": {"cell": {"a": 4.544, "c": 8.961}, "sites": [["Ni", "2a", 0, 0, 0], ["Mn", "2a", 0, 0, 0.3309], ["Te", "2a", 0, 0, 0.6673], ["O", "4c", 0.1871, 0.1871, 0.4976], ["O", "4c", 0.1989, 0.1989, 0.1727], ["O", "4c", 0.201, 0.201, 0.8269]], "relaxed_in": "r²SCAN+U (U = 2.4 eV on Ni and 1.7 eV on Mn)", "starting_structure": "a calculated one from the Alexandria database"}, "values": {"infrared_active_lines": 22, "strongest_line_cm-1": 494, "its_intensity_km_per_mol": 2602, "total_intensity_km_per_mol": 8671, "highest_polar_longitudinal_frequency_cm-1": 774, "lines": [{"frequency_cm-1": 116, "symmetry": "B1", "relative_intensity": null, "raman_active": true, "kinetic_energy": "O 100%"}, {"frequency_cm-1": 130, "symmetry": "E (⊥ c)", "relative_intensity": 0, "raman_active": true, "kinetic_energy": "Te 65%, O 16%"}, {"frequency_cm-1": 179, "symmetry": "E (⊥ c)", "relative_intensity": 0, "raman_active": true, "kinetic_energy": "Ni 65%, Mn 19%, O 15%"}, {"frequency_cm-1": 201, "symmetry": "B2", "relative_intensity": null, "raman_active": true, "kinetic_energy": "Te 55%, Ni 25%"}, {"frequency_cm-1": 203, "symmetry": "A2", "relative_intensity": null, "raman_active": false, "kinetic_energy": "O 100%"}, {"frequency_cm-1": 240, "symmetry": "E (⊥ c)", "relative_intensity": 0, "raman_active": true, "kinetic_energy": "Ni 69%, Te 18%"}, {"frequency_cm-1": 265, "symmetry": "B2", "relative_intensity": null, "raman_active": true, "kinetic_energy": "Ni 52%, Te 25%, O 20%"}, {"frequency_cm-1": 268, "symmetry": "A2", "relative_intensity": null, "raman_active": false, "kinetic_energy": "O 100%"}, {"frequency_cm-1": 273, "symmetry": "E (⊥ c)", "relative_intensity": 5, "raman_active": true, "kinetic_energy": "O 71%"}, {"frequency_cm-1": 295, "symmetry": "E (⊥ c)", "relative_intensity": 0, "raman_active": true, "kinetic_energy": "O 83%"}, {"frequency_cm-1": 302, "symmetry": "E (⊥ c)", "relative_intensity": 24, "raman_active": true, "kinetic_energy": "O 76%"}, {"frequency_cm-1": 309, "symmetry": "A1 (∥ c)", "relative_intensity": 0, "raman_active": true, "kinetic_energy": "Ni 73%, Te 22%"}, {"frequency_cm-1": 320, "symmetry": "B2", "relative_intensity": null, "raman_active": true, "kinetic_energy": "Mn 63%, O 26%"}, {"frequency_cm-1": 325, "symmetry": "B1", "relative_intensity": null, "raman_active": true, "kinetic_energy": "O 100%"}, {"frequency_cm-1": 327, "symmetry": "E (⊥ c)", "relative_intensity": 2, "raman_active": true, "kinetic_energy": "Mn 55%, Te 21%, O 18%"}, {"frequency_cm-1": 351, "symmetry": "E (⊥ c)", "relative_intensity": 42, "raman_active": true, "kinetic_energy": "Mn 51%, O 26%"}, {"frequency_cm-1": 377, "symmetry": "A1 (∥ c)", "relative_intensity": 1, "raman_active": true, "kinetic_energy": "Mn 60%, Te 30%"}, {"frequency_cm-1": 394, "symmetry": "B1", "relative_intensity": null, "raman_active": true, "kinetic_energy": "O 100%"}, {"frequency_cm-1": 406, "symmetry": "A2", "relative_intensity": null, "raman_active": false, "kinetic_energy": "O 100%"}, {"frequency_cm-1": 480, "symmetry": "E (⊥ c)", "relative_intensity": 3, "raman_active": true, "kinetic_energy": "O 94%"}, {"frequency_cm-1": 494, "symmetry": "A1 (∥ c)", "relative_intensity": 100, "raman_active": true, "kinetic_energy": "O 68%, Mn 21%", "motion": "stretches Mn–O"}, {"frequency_cm-1": 508, "symmetry": "E (⊥ c)", "relative_intensity": 4, "raman_active": true, "kinetic_energy": "O 93%", "motion": "stretches Mn–O"}, {"frequency_cm-1": 530, "symmetry": "A1 (∥ c)", "relative_intensity": 0, "raman_active": true, "kinetic_energy": "O 99%"}, {"frequency_cm-1": 530, "symmetry": "B2", "relative_intensity": null, "raman_active": true, "kinetic_energy": "O 92%"}, {"frequency_cm-1": 533, "symmetry": "E (⊥ c)", "relative_intensity": 26, "raman_active": true, "kinetic_energy": "O 92%", "motion": "stretches Mn–O"}, {"frequency_cm-1": 575, "symmetry": "E (⊥ c)", "relative_intensity": 41, "raman_active": true, "kinetic_energy": "O 95%", "motion": "stretches Te–O"}, {"frequency_cm-1": 578, "symmetry": "A1 (∥ c)", "relative_intensity": 3, "raman_active": true, "kinetic_energy": "O 99%"}, {"frequency_cm-1": 592, "symmetry": "B2", "relative_intensity": null, "raman_active": true, "kinetic_energy": "O 82%"}, {"frequency_cm-1": 600, "symmetry": "E (⊥ c)", "relative_intensity": 1, "raman_active": true, "kinetic_energy": "O 92%", "motion": "stretches Te–O"}, {"frequency_cm-1": 630, "symmetry": "B2", "relative_intensity": null, "raman_active": true, "kinetic_energy": "O 89%", "motion": "stretches Mn–O and Te–O"}, {"frequency_cm-1": 645, "symmetry": "E (⊥ c)", "relative_intensity": 75, "raman_active": true, "kinetic_energy": "O 91%", "motion": "stretches Te–O"}, {"frequency_cm-1": 654, "symmetry": "A1 (∥ c)", "relative_intensity": 0, "raman_active": true, "kinetic_energy": "O 99%", "motion": "stretches Te–O and Mn–O"}, {"frequency_cm-1": 660, "symmetry": "B2", "relative_intensity": null, "raman_active": true, "kinetic_energy": "O 91%", "motion": "stretches Mn–O"}, {"frequency_cm-1": 725, "symmetry": "A1 (∥ c)", "relative_intensity": 0, "raman_active": true, "kinetic_energy": "O 98%", "motion": "stretches Te–O"}, {"frequency_cm-1": 730, "symmetry": "B2", "relative_intensity": null, "raman_active": true, "kinetic_energy": "O 95%", "motion": "stretches Te–O"}, {"frequency_cm-1": 745, "symmetry": "A1 (∥ c)", "relative_intensity": 4, "raman_active": true, "kinetic_energy": "O 99%", "motion": "stretches Te–O and Mn–O"}, {"frequency_cm-1": 760, "symmetry": "B2", "relative_intensity": null, "raman_active": true, "kinetic_energy": "O 96%", "motion": "stretches Te–O and Mn–O"}]}, "ground_state": {"method": "r²SCAN+U", "program": "dft", "energy_above_hull_meV_per_atom": 0, "magnetic_order": "ferromagnetic"}, "notes_on_the_results": {"notes": ["The Born charges, as means over directions and each element's atoms, are 2.16 for Ni, 4.42 for Mn, 6.11 for Te and −2.11 for O. A line's dipole needn't follow from the mean Born charges, since their principal values run from 3.33 to 5.32 for Mn and from −4.24 to −1.05 for O."]}, "run_times": {"this_property": ["r²SCAN+U finite-difference Γ-point phonons with their ground state (18 atoms, 128 k-points, spin-polarised): 4.2 min on 16 vCPUs (AMD EPYC).", "r²SCAN+U single point with Berry-phase polarisation, 22 runs (18 atoms, 320 k-points, spin-polarised): 10 to 60 s each on 16 vCPUs (AMD EPYC), summing to 13 min.", "HSE06 single point (18 atoms, 75 k-points, spin-polarised): 53 s on 16 vCPUs (AMD EPYC).", "HSE06 DFPT permittivity and Born charges with their ground state (18 atoms, 75 k-points, further k-points of its own for the field's response, spin-polarised): 5.0 min on 32 vCPUs (AMD EPYC).", "Together these used 7.5 vCPU-hours."]}}